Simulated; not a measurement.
{"formula": "Cu2ZnNiTe4", "space_group": "I-42m", "property": "relaxed structure and formation energy", "method": {"name": "r²SCAN+rVV10", "program": "dft"}, "notes": ["A learned potential took the relaxation's first steps, and DFT finished it. No distortion of lower symmetry was looked for, except any that an order of spins or orbitals brings, so the crystal may be unstable against one.", "The values with spin–orbit coupling rest on a further run, with no atom moved and the spins started along c. All the others leave it out.", "The hull is built from a list of measured and predicted phases of these elements, in the same method. Most of those were relaxed by a learned potential and then loosely by DFT, which in a few left the potential's cell as it was.", "In our tests the cohesive energies of 22 transition metals missed by 0.4 eV per atom on average, and a compound carries its elements' errors in proportion.", "The states at the Fermi level are averaged over about 0.1 eV.", "Our list of phases has no other structure of this formula, so none was compared."], "caution": "Some of these results are doubtful; see the notes after them.", "structure": {"cell": {"a": 5.835, "c": 11.745}, "sites": [["Cu", "4d", 0, 0.5, 0.25], ["Zn", "2a", 0, 0, 0], ["Ni", "2b", 0, 0, 0.5], ["Te", "8i", 0.2375, 0.2375, 0.374]], "relaxed_in": "r²SCAN+rVV10", "before_relaxation": {"source": "a calculated one from the Open Quantum Materials Database", "space_group": "I-42m", "cell": {"a": 5.933, "c": 11.733}, "sites": [["Cu", "4d", 0, 0.5, 0.25], ["Zn", "2a", 0, 0, 0], ["Ni", "2b", 0, 0, 0.5], ["Te", "8i", 0.236, 0.236, 0.3744]]}}, "values": {"formation_energy_eV_per_atom": -0.135, "energy_above_hull_meV_per_atom": 115, "cohesive_energy_eV_per_atom": 3.24, "band_gap_eV": 0.0, "states_at_fermi_level_per_eV_per_atom": 0.65, "unenhanced_sommerfeld_coefficient_mJ_per_K2_per_mol_of_atoms": 1.52, "density_g_per_cm3": 6.32, "volume_Å3_per_atom": 25.0, "magnetic_order": "antiferromagnetic", "kind_of_order_is_decided_in_this_method": true, "net_moment_μB_per_formula_unit": 0.0, "formation_energy_with_spin_orbit_eV_per_atom": -0.131, "band_gap_with_spin_orbit_eV": 0.0, "states_at_fermi_level_with_spin_orbit_per_eV_per_atom": 0.64, "dimensions_of_bonding": 3, "is_polar": false, "nearest_neighbours_Å": {"Ni–Te": 2.46, "Cu–Te": 2.53, "Zn–Te": 2.62}, "neighbours": {"Cu": "4 Te at 2.53 Å [CuTe₄ tetrahedron]", "Zn": "4 Te at 2.62 Å [ZnTe₄ tetrahedron]", "Ni": "4 Te at 2.46 Å [NiTe₄ tetrahedron]", "Te": "1 Ni at 2.46 Å, 2 Cu at 2.53 Å and 1 Zn at 2.62 Å"}, "lowest_mixture_of_other_formulas": [{"formula": "NiTe2", "space_group": "P-3m1", "share_of_atoms": 0.375, "formation_energy_eV_per_atom": -0.245, "structure_is_from": "the Materials Project"}, {"formula": "Cu7Te4", "space_group": "P-3m1", "share_of_atoms": 0.344, "formation_energy_eV_per_atom": -0.071, "structure_is_from": "OQMD"}, {"formula": "ZnTe", "space_group": "F-43m", "share_of_atoms": 0.25, "formation_energy_eV_per_atom": -0.534, "structure_is_from": "the Materials Project"}, {"formula": "Cu", "share_of_atoms": 0.031}], "energy_above_that_mixture_meV_per_atom": 115}, "notes_on_the_results": {"notes": ["Through its 4 Te, Cu shares corners with 4 Cu (Cu–Te–Cu 109°), 4 Zn and 4 Ni. Through its 4 Te, Zn shares corners with 8 Cu and 4 Ni. Through its 4 Te, Ni shares corners with 8 Cu and 4 Zn.", "The formation energy is relative to fcc Cu, hcp Zn, ferromagnetic fcc Ni and trigonal Te.", "DFT often gives a metal weak moments that the real one lacks, so this one's may not be real.", "Against the structure on which the magnetic orders were first compared, the lowest one's relaxation strains the crystal by up to 1.6%."], "on_the_method": {"known_error": "On compounds with a large volume per atom in our tests, it missed measured formation enthalpies by 0.06 eV per atom and volumes by 1.7% on average. Its competing phases and elements may have used any of our builds. Put on one zero, their energies agreed within 0.13 meV per atom in nine of ten, but about one magnetic run in fifty ended in another state."}}, "run_times": {"relaxation_and_ground_state": ["The learned potential PET-OMat, first guess at the structure, which DFT may not use (8 atoms): 9 s on 4 vCPUs (AMD EPYC).", "r²SCAN+rVV10 single point, 16 runs: from 13 s (8 atoms, 200 k-points, light settings) to 40 s (16 atoms, 36 k-points, spin-polarised, light settings) on 4 vCPUs (Intel Xeon), summing to 6.5 min.", "r²SCAN+rVV10 single point, 7 runs (spin-polarised): from 10 s (8 atoms, 432 k-points) to 58 s (16 atoms, 216 k-points) on 16 vCPUs, summing to 3.3 min.", "r²SCAN+rVV10 relaxation, 5 runs (spin-polarised): from 12 s (8 atoms, 200 k-points, 5 steps) to 80 s (16 atoms, 100 k-points, 6 steps) on 16 vCPUs, summing to 4.2 min.", "r²SCAN+rVV10 single point with band energies (16 atoms, 216 k-points, bands at 65 k-points, spin-polarised): 84 s on 16 vCPUs (Intel Xeon).", "r²SCAN+rVV10 single point with density of states (16 atoms, 75 k-points, 600-point k-mesh for the density of states, spin-polarised): 63 s on 16 vCPUs (Intel Xeon).", "r²SCAN+rVV10+SOC single point with density of states (16 atoms, 75 k-points, 600-point k-mesh for the density of states): 2.6 min on 16 vCPUs (Intel Xeon).", "Together these used 3.8 vCPU-hours."]}}